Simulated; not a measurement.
{"formula": "Sr2MgRuO6", "space_group": "R-3", "property": "Bader charges", "method": {"name": "r²SCAN, with Bader's analysis of the density", "program": "our DFT code", "known_error": "In our tests on over 100 crystals, our DFT code's and VASP's mean charges of an element differed by 0.01 e in the median, and by about 0.3 e at most, in perchlorates, where our DFT code's match a calculation with all the electrons."}, "notes": ["A Bader charge is not an oxidation state: in a salt it's usually smaller, and in an alloy it also counts how the atoms share the space.", "Our own script averages the atoms' charges, and gives any maximum of the density on a bond between two like atoms of a non-metal or metalloid to those atoms.", "Electrons between the atoms, as in an electride, count as an atom's unless the density has a maximum there.", "The remaining notes are on the crystal's structure and ground state.", "Without a U, r²SCAN can turn an insulating oxide or halide with moments into a metal.", "r²SCAN can give a metal moments that are too large, or that the real one lacks, and can choose the wrong order."], "caution": "The crystal's structure or ground state is in some doubt; see the notes after the results.", "structure": {"cell": {"a": 5.565, "c": 13.545}, "sites": [["Sr", "6c", 0, 0, 0.25], ["Mg", "3a", 0, 0, 0], ["Ru", "3b", 0, 0, 0.5], ["O", "18f", 0.0113, 0.474, 0.2476]], "relaxed_in": "r²SCAN", "starting_structure": "a calculated one from the Alexandria database"}, "values": {"mean_charges_e": {"Sr": 1.64, "Mg": 1.76, "Ru": 2.26, "O": -1.22}, "mean_basin_volumes_Å3": {"Sr": 15.7, "Mg": 4.3, "Ru": 8.9, "O": 12.7}}, "ground_state": {"method": "r²SCAN", "program": "our DFT code", "energy_above_hull_meV_per_atom": 0, "magnetic_order": "ferromagnetic"}, "notes_on_the_results": {"notes": ["The remaining notes are on the crystal's structure and ground state.", "The Ru ions lie on a symmetry axis and, by a rough count from the net moment, may have their d level partly filled. Uniform strains that split it led to no clearly lower state, but no run started from a Jahn–Teller distortion that alternates from ion to ion. So r²SCAN could have missed a gap that needs such a distortion, or an order of the orbitals or charges.", "The ground state leaves out spin–orbit coupling, which is strong on Ru, and can change or remove the moments, and with them the order and any gap."]}, "run_times": {"this_property": ["Our DFT code, r²SCAN single point with Bader charges (10 atoms, 1,024 k-points, spin-polarised): 37 s on 16 vCPUs (AMD EPYC)."]}}